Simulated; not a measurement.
{"formula": "LiAgS", "space_group": "Fddd", "property": "relaxed structure and formation energy", "method": {"name": "r²SCAN", "program": "dft", "known_error": "On compounds other than oxides and halides in our tests, it missed measured formation enthalpies by 0.06 eV per atom and volumes by 1.6% on average. Its competing phases and elements may have used any of our builds. Put on one zero, their energies agreed within 0.13 meV per atom in nine of ten, but about one magnetic run in fifty ended in another state."}, "notes": ["A learned potential took the relaxation's first steps, and DFT finished it. No distortion of lower symmetry was looked for, except any that an order of spins or orbitals brings, so the crystal may be unstable against one.", "The hull is built from a list of measured and predicted phases of these elements, in the same method. Most of those were relaxed by a learned potential and then loosely by DFT, which in a few left the potential's cell as it was.", "In our tests the cohesive energies of 22 transition metals missed by 0.4 eV per atom on average, and a compound carries its elements' errors in proportion.", "The formation energy is relative to bcc Li, fcc Ag and orthorhombic S₈.", "r²SCAN puts Cu's and Ag's filled d levels too high, so such a compound's gap is typically 0.6 to 1.1 eV too narrow, and can close."], "structure": {"origin_choice": 2, "cell": {"a": 8.347, "b": 9.308, "c": 11.625}, "sites": [["Li", "16g", 0.125, 0.125, 0.4881], ["Ag", "16c", 0, 0, 0], ["S", "16f", 0.125, 0.4192, 0.125]], "relaxed_in": "r²SCAN", "before_relaxation": {"source": "a calculated one, made by putting other elements into a structure from the Materials Project or the Crystallography Open Database and relaxing it with the learned potential PET-OMat", "space_group": "Fddd", "origin_choice": 2, "cell": {"a": 8.446, "b": 9.337, "c": 11.658}, "sites": [["Li", "16g", 0.125, 0.125, 0.4873], ["Ag", "16c", 0, 0, 0], ["S", "16f", 0.125, 0.4185, 0.125]]}}, "values": {"formation_energy_eV_per_atom": -0.824, "energy_above_hull_meV_per_atom": 0, "cohesive_energy_eV_per_atom": 3.29, "band_gap_eV": 1.71, "gap_is_direct": true, "least_direct_gap_eV": 1.71, "density_g_per_cm3": 4.32, "volume_Å3_per_atom": 18.82, "magnetic_order": "none", "dimensions_of_bonding": 3, "is_polar": false, "nearest_neighbours_Å": {"Ag–S": 2.38, "Li–S": 2.49}, "neighbours": {"Li": "4 S (2 at 2.49 and 2 at 2.50 Å) [LiS₄ tetrahedron, angles 101 to 118°]", "Ag": "2 S at 2.38 Å (180° apart) and 2 Ag at 3.13 Å [2 more S at 3.53 Å]", "S": "2 Ag at 2.38 Å and 4 Li (2 at 2.49 and 2 at 2.50 Å)"}, "shortest_distances_of_other_pairs_Å": {"Li–Li": 3.14, "Li–Ag": 3.18}, "lowest_mixture_of_other_formulas": [{"formula": "Ag2S", "space_group": "Cmcm", "share_of_atoms": 0.5, "formation_energy_eV_per_atom": -0.125, "structure_is_from": "the Materials Project"}, {"formula": "Li2S", "space_group": "Fm-3m", "share_of_atoms": 0.5, "formation_energy_eV_per_atom": -1.511, "structure_is_from": "the Materials Project"}], "energy_above_that_mixture_meV_per_atom": -6}, "notes_on_the_results": {"notes": ["Through its 4 S, Li shares edges with 3 Li, and corners with 6 Li (Li–S–Li 118 to 161°). That count leaves out Ag.", "Learned potentials relaxed some other structures of this formula and put them higher, and DFT didn't calculate them. The nearest are in space groups I4/mmm and Pnma, and are estimated to lie about 60 and 95 meV per atom higher.", "The relaxed crystal is itself among the listed phases, one built by analogy.", "No moments survive from a start with parallel spins.", "The band gap is direct, at Γ."]}, "run_times": {"relaxation_and_ground_state": ["r²SCAN single point, 2 runs (12 atoms): 15 s (192 k-points) and 17 s (36 k-points, spin-polarised) on 4 vCPUs (Intel Xeon).", "r²SCAN relaxation (12 atoms, 36 k-points, 6 steps): 16 s on 4 vCPUs (Intel Xeon).", "r²SCAN single point with band energies, 2 runs (12 atoms, 36 k-points): 11 s (bands at 4 k-points) and 24 s (bands at 71 k-points) on 4 vCPUs (Intel Xeon).", "Together these used 5.5 vCPU-minutes."]}}